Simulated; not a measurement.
{"step": "Si–H + HCl → Si–Cl + H₂", "site": "a dangling bond on Si, backed by three Si (a model of the Pb1 centre)", "place": "0.6 Å into the Si from interface 2, Si(001) under SiO₂", "stack": "SiO₂ on Si(001)", "series": ["a molecule that takes the H off one passivated site (at H136, a dangling bond on Si, backed by three Si (a model of the Pb1 centre)) in a stack of SiO₂ on Si(001), by the molecule", "the step X–H + HCl → X–Cl + H₂ (X is the site's own atom), at the dangling bonds in a stack of SiO₂ on Si(001)"], "model": "The clean cell has 258 atoms and is 12.2 × 12.2 Å in the plane. It repeats 18 Å of Si and 12 Å of amorphous SiO₂, with no vacuum. In the plane the Si has r²SCAN's lattice constant (a = 5.444 Å). The film is one small, fully bonded network of about 2.3 g/cm³, which stands in for the glass. The channel's atoms with one, two and three bonds to O number 2, 6 and 2 at interface 1, and 4, 5 and 2 at interface 2. The cell is one of 48 networks that were annealed by switching bonds under a model of springs, with six H atoms on chosen sorts of site. The learned potential PET-MAD relaxed the lowest, and r²SCAN chose among eight for a low energy, a clean gap, a small field in the channel and a usual density. The cell was aged until 47 anneals and pushes with PET-MAD proposed nothing that r²SCAN put 0.01 eV lower. r²SCAN then relaxed its atoms and its period. A real interface has many local structures, and this is only one.", "method": "Plane-wave PAW DFT in our DFT code, with waves that fade out about a cutoff of 510 eV and end at 561, the one k-point (¼, ¼, ¼) and 0.01 eV of Gaussian smearing. A model of springs sketched routes for this step, with its possible partners and the sides from which they meet. PET-MAD and another learned potential followed those, and proposed 2 routes. The meta-GGA r²SCAN took a single point at each one's top, and relaxed the ends of each, with all atoms free in a fixed lattice. It ran a climbing-image nudged elastic band of five inner images on 1 of them. The screened hybrid HSE06 then relaxed that route's ends and band again. The values in the double range-separated hybrid HISS are single points on HSE06's structures. The values in r²SCAN+rVV10 and the GGA RPBE are single points on r²SCAN's structures. The periodic images of each stage's fitted dipole are removed by this study's own model of layered dielectrics. Every functional's start, top and end were solved with a search for lower electronic states. This is one step at one site of one model, and another mechanism can be lower. The energies have no vibrations, tunnelling or temperature.", "known_errors": "Against 10 measured activation energies of H₂'s reaction with dangling bonds and of the H's loss, with zero-point terms, HSE06 was 0.35 eV off on average (16% of their size). That missed our marks, but beat predicting no change between like cases. The others' mean misses were: HISS 0.36 eV (17%), r²SCAN 0.39 eV (18%). At the Si and Ge of a channel, its barriers counted from H₂ in the gas were on average 0.33 eV too low (21%), and its energies to free an H atom 0.48 eV too high (18%). Some of the measured barriers count from H₂ dissolved in the oxide, which could move that first error by 0.1 eV (6%) either way. Those are all in Si, SiGe, SiC or SiO₂, and no other material's, passivant's or step's energy was checked. In 162 cases drawn at random, a wider search from another seed found a top over 0.1 eV lower in r²SCAN for 11, by up to 1.05 eV (65% of its barrier). In 124 cases, VASP's r²SCAN barrier on the same structures differed by 0.01 eV on average (0.9%). A site alone was relaxed once from the clean stack's structure, with no search for lower forms. ", "conventions": "The reaction energy is the end's less the start's. Each is this route's own local minimum, with the reactants or the products side by side, and their lowest form can lie well under it. Atoms keep their numbers in the clean stack, but for added ones and the site's own H, which follow those, and z runs across the layers. Each near atom is given in one periodic image, so a bond may cross the cell's edge. An IAO charge is an atom's charge in our DFT code's intrinsic atomic orbitals.", "bonds_in_HSE06": {"broken": ["Si7–H259", "Cl260–H261"], "formed": ["Si7–Cl260", "H259–H261"]}, "barrier_eV": {"HSE06": 1.08, "HISS": 1.23, "r²SCAN": 1.02, "r²SCAN+rVV10": 1.02, "RPBE": 0.9}, "reverse_barrier_eV": {"HSE06": 1.69, "HISS": 1.83, "r²SCAN": 1.66, "r²SCAN+rVV10": 1.65, "RPBE": 1.58}, "reaction_energy_eV": {"HSE06": -0.61, "HISS": -0.6, "r²SCAN": -0.64, "r²SCAN+rVV10": -0.64, "RPBE": -0.69}, "eV over the neutral passivated site alone and HCl in the gas": {"start": {"HSE06": 0.95, "HISS": 0.83, "r²SCAN": 0.69, "r²SCAN+rVV10": 0.4, "RPBE": 1.61}, "top": {"HSE06": 2.03, "HISS": 2.06, "r²SCAN": 1.72, "r²SCAN+rVV10": 1.42, "RPBE": 2.5}, "end": {"HSE06": 0.34, "HISS": 0.24, "r²SCAN": 0.05, "r²SCAN+rVV10": -0.24, "RPBE": 0.92}}, "eV over the neutral passivated site alone and H₂ in the gas": {"start": {"HSE06": 1.07, "HISS": 1.01, "r²SCAN": 1.02, "r²SCAN+rVV10": 0.91, "RPBE": 1.42}, "top": {"HSE06": 2.15, "HISS": 2.24, "r²SCAN": 2.04, "r²SCAN+rVV10": 1.93, "RPBE": 2.31}, "end": {"HSE06": 0.46, "HISS": 0.41, "r²SCAN": 0.38, "r²SCAN+rVV10": 0.28, "RPBE": 0.73}}, "reaction_energy_between_the_separated_parts_eV": {"HSE06": -0.12, "HISS": -0.18, "r²SCAN": -0.33, "r²SCAN+rVV10": -0.51, "RPBE": 0.19}, "agreement_of_the_functionals": {"spread_of_the_barrier": "0.33 eV, or 31% of HSE06's barrier", "all_give_the_reaction_energy_one_sign": true}, "paths": {"HSE06": {"distance_along_it_angstrom": [0.0, 1.44, 2.68, 4.39, 6.29, 7.07, 7.83], "uncorrected_energy_eV": [0.0, 0.16, 1.08, -0.22, -0.6, -0.61, -0.61], "lengths_angstrom": {"Si7–H259": [1.47, 1.5, 1.71, 2.58, 3.2, 3.6, 3.19], "Si7–Cl260": [3.43, 3.37, 2.74, 2.11, 2.08, 2.08, 2.07], "H259–H261": [2.1, 1.4, 0.86, 0.74, 0.74, 0.74, 0.74], "Cl260–H261": [1.29, 1.3, 1.79, 2.31, 2.67, 2.38, 2.72]}}, "r²SCAN": {"distance_along_it_angstrom": [0.0, 1.27, 2.66, 3.72, 4.91, 6.21, 7.22], "uncorrected_energy_eV": [0.0, 0.11, 1.02, 0.13, -0.39, -0.62, -0.64], "lengths_angstrom": {"Si7–H259": [1.48, 1.5, 1.71, 2.25, 2.73, 2.91, 3.2], "Si7–Cl260": [3.43, 3.43, 2.74, 2.16, 2.1, 2.09, 2.08], "H259–H261": [2.11, 1.4, 0.86, 0.74, 0.74, 0.74, 0.74], "Cl260–H261": [1.29, 1.3, 1.79, 2.14, 2.46, 3.07, 2.76]}}}, "hydrogen's_vibrations_in_r²SCAN": {"moving_atoms_with_all_others_held": ["H259", "H261"], "harmonic_modes_per_cm": {"start": [468, 522, 610, 728, 2230, 2700], "top": ["497i", 456, 800, 968, 1363, 2675], "end": [155, 248, 318, 382, 664, 4431]}, "zero_point_energy_to_add_eV": {"barrier": {"H": -0.062, "D": -0.044}, "reverse_barrier": {"H": 0.004, "D": 0.003}, "reaction_energy": {"H": -0.066, "D": -0.046}}}, "rates": {"about": "Estimates as (kT/h) exp(−barrier/kT), with any zero-point term above, and with no entropy or tunnelling. They are for atoms that already lie as at that end, so the supply of a reactant isn't in them. A barrier under 0.15 eV has none, nor has a path with no top between its ends, or an end that is held or that lies over a dip. The isotope ratio is from the harmonic partition functions of the modes above. An error of 0.1 eV is a factor of 18 at 125 °C, and of 6 at 400 °C.", "forward at 125 °C": {"log10_per_second": {"HSE06": 0.0, "HISS": -1.9, "r²SCAN": 0.8, "r²SCAN+rVV10": 0.8, "RPBE": 2.3}, "spread_in_decades": 4.2, "rate_over_that_with_D_for_every_moving_H": 2.1}, "forward at 400 °C": {"log10_per_second": {"HSE06": 5.5, "HISS": 4.4, "r²SCAN": 6.0, "r²SCAN+rVV10": 6.0, "RPBE": 6.9}, "spread_in_decades": 2.5, "rate_over_that_with_D_for_every_moving_H": 1.7}, "reverse at 125 °C": {"log10_per_second": {"HSE06": -8.5, "HISS": -10.3, "r²SCAN": -8.1, "r²SCAN+rVV10": -8.0, "RPBE": -7.1}, "spread_in_decades": 3.2, "rate_over_that_with_D_for_every_moving_H": 1.9}, "reverse at 400 °C": {"log10_per_second": {"HSE06": 0.5, "HISS": -0.6, "r²SCAN": 0.7, "r²SCAN+rVV10": 0.8, "RPBE": 1.3}, "spread_in_decades": 1.9, "rate_over_that_with_D_for_every_moving_H": 1.9}}, "electrons_in_HSE06": {"gap of Si, eV": 1.13, "start": {"iao_charges": {"H259": -0.07, "Cl260": -0.18, "H261": 0.23, "Si7": -0.01}}, "top": {"iao_charges": {"H259": 0.0, "Cl260": -0.5, "H261": 0.16, "Si7": 0.2}}, "end": {"iao_charges": {"H259": -0.03, "Cl260": -0.27, "H261": 0.04, "Si7": 0.2}}}, "ends_in_HSE06": {"start": [{"atom": "H259", "bonds_angstrom": {"Si7": 1.474}}, {"atom": "Cl260", "bonds_angstrom": {"H261": 1.291}}, {"atom": "H261", "bonds_angstrom": {"Cl260": 1.291}}, {"atom": "Si7", "bonds_angstrom": {"H259": 1.474, "Si16": 2.344, "Si17": 2.359, "Si8": 2.408}, "bond_angles_degrees": [102.2, 108.6, 109.3, 110.7, 112.2, 113.9]}], "end": [{"atom": "H259", "bonds_angstrom": {"H261": 0.741}}, {"atom": "Cl260", "bonds_angstrom": {"Si7": 2.074}}, {"atom": "H261", "bonds_angstrom": {"H259": 0.741}}, {"atom": "Si7", "bonds_angstrom": {"Cl260": 2.074, "Si17": 2.322, "Si16": 2.377, "Si8": 2.408}, "bond_angles_degrees": [94.6, 109.4, 111.0, 111.2, 111.2, 118.7]}]}, "near_atoms_in_HSE06_angstrom": {"start": {"H261": [-0.31, 1.04, -1.37], "H259": [0.11, -0.12, 0.33], "Cl260": [-1.2, 1.79, -0.8], "Si7": [0.85, 0.33, 1.53], "O191": [1.37, 0.5, -2.09], "O215": [-1.34, -1.2, -2.16], "O209": [2.09, -1.8, -0.95], "Si170": [1.98, -1.0, -2.34], "Si16": [0.89, -1.61, 2.84], "Si8": [3.06, 1.08, 0.94], "O204": [-3.17, -0.87, -0.22], "Si160": [2.31, 1.8, -1.77], "O205": [1.44, 2.97, -1.12], "Si143": [-2.89, -0.83, -1.82], "Si17": [-0.24, 2.05, 2.73], "O235": [3.35, 1.31, -0.65], "O240": [-3.12, 0.59, -2.53], "Si6": [1.09, -3.55, 1.52], "O185": [-0.39, -4.09, 0.95], "O135": [4.18, 0.04, 1.41], "Si2": [-3.93, -1.2, 1.2], "Si4": [-1.04, 3.93, 1.53], "O217": [-0.09, 4.51, 0.31], "O134": [3.43, 2.44, 1.71], "O257": [-2.56, 3.48, 1.08], "Si14": [-2.84, -2.81, 2.62], "Si147": [-3.13, 1.96, -3.37], "O242": [-3.26, 3.23, -2.37], "O250": [0.16, -4.57, -2.26], "Si5": [-1.89, -4.62, 1.45]}, "top, those over 0.1 Å from the start": {"H261": [0.0, 0.0, 0.0], "H259": [0.63, -0.55, 0.19], "Cl260": [-1.26, 1.27, 0.01], "Si7": [0.81, 0.42, 1.59], "O215": [-1.29, -1.32, -2.15], "O204": [-3.2, -1.04, -0.25], "Si160": [2.21, 1.8, -1.81], "O205": [1.25, 2.93, -1.23], "Si17": [-0.29, 2.12, 2.77], "O235": [3.26, 1.42, -0.64], "O240": [-2.92, 0.61, -2.43], "O135": [4.09, -0.03, 1.32], "O217": [-0.19, 4.49, 0.25], "O134": [3.48, 2.36, 1.82], "O257": [-2.65, 3.6, 1.12], "Si147": [-3.04, 1.95, -3.3], "O242": [-3.19, 3.21, -2.28]}, "end, those over 0.1 Å from the start": {"H261": [-0.68, -2.0, -0.12], "H259": [-0.99, -1.98, 0.55], "Cl260": [-0.58, 0.72, 0.01], "Si7": [0.74, 0.49, 1.6], "O191": [1.4, 0.48, -2.25], "O215": [-1.35, -1.35, -2.19], "Si16": [0.79, -1.59, 2.74], "Si160": [2.22, 1.81, -1.83], "O205": [1.24, 2.97, -1.31], "Si17": [-0.25, 2.13, 2.9], "O235": [3.2, 1.43, -0.61], "O240": [-2.82, 0.69, -2.31], "O185": [-0.36, -4.27, 0.99], "O135": [4.03, -0.05, 1.33], "O217": [-0.15, 4.42, 0.29], "O134": [3.49, 2.34, 1.85], "O257": [-2.55, 3.37, 1.09], "Si147": [-3.01, 1.98, -3.26], "O242": [-3.18, 3.26, -2.28]}}, "run_times": ["r²SCAN relaxation in our DFT code (258 atoms): 66 s on 16 vCPUs (AMD EPYC).", "r²SCAN single point with a search for lower states in our DFT code, 5 runs (258 to 260 atoms): 119 to 380 s each on 16 vCPUs (AMD EPYC, AMD EPYC 9755, Intel Xeon).", "sketches of the reaction's routes from a model of springs: 6 s on 2 vCPUs (AMD EPYC).", "searches for saddles and their ends with a learned potential, and not DFT (260 atoms): 29 s on one shared H100.", "r²SCAN single point in our DFT code, 2 runs (260 atoms): 44 to 49 s each on 16 vCPUs (AMD EPYC).", "r²SCAN relaxation of a reaction's end in our DFT code, 5 runs (258 to 260 atoms): 85 to 263 s each on 16 vCPUs (AMD EPYC 9R45, Intel Xeon).", "search of the reaction's routes with the learned potential PET-MAD (260 atoms): 1,000 s on 16 vCPUs (AMD EPYC).", "r²SCAN elastic band in our DFT code (260 atoms): 1,266 s on 16 vCPUs (AMD EPYC).", "HSE06 relaxation in our DFT code (258 atoms): 20 s on one H100.", "HSE06 single point with a search for lower states in our DFT code (258 atoms): 34 s on one H200.", "HSE06 relaxation of a reaction's end in our DFT code, 2 runs (258 to 260 atoms): 571 to 973 s each on 16 vCPUs (Intel Xeon, Intel Xeon 6975P-C).", "HSE06 relaxation of a reaction's end in our DFT code (260 atoms): 18 s on one H100.", "HSE06 elastic band in our DFT code (260 atoms): 143 s on one H100.", "HSE06 single point with a search for lower states in our DFT code, 4 runs (258 to 260 atoms): 510 to 1,108 s each on 32 vCPUs (AMD EPYC, Intel Xeon).", "HISS single point with a search for lower states in our DFT code, 4 runs (258 to 260 atoms): 778 to 1,060 s each on 32 vCPUs (AMD EPYC, Intel Xeon).", "HISS single point with a search for lower states in our DFT code (258 atoms): 60 s on one H200.", "RPBE single point with a search for lower states in our DFT code, 5 runs (258 to 260 atoms): 65 to 166 s each on 16 vCPUs (AMD EPYC, Intel Xeon).", "r²SCAN+rVV10 single point with a search for lower states in our DFT code, 5 runs (258 to 260 atoms): 100 to 247 s each on 16 vCPUs (AMD EPYC, Intel Xeon).", "r²SCAN displacements of hydrogen in our DFT code, 3 runs (260 atoms): 333 to 703 s each on 16 vCPUs (AMD EPYC, Intel Xeon)."]}